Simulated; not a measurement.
{"material": "amorphous SiO₂/largely crystalline HfO₂ with an oxide layer of 75% Mo and 25% Tc", "family": "dipole layers between amorphous silica and largely crystalline hafnia", "design": {"dopant": "Tc", "codopant": "Mo", "share": 75}, "added_cations_1e14_per_cm2": {"Mo": 5.44, "Tc": 1.81}, "method": "Learned potentials made this structure. NEP89 quenched the two films, and PET-MAD relaxed them, and then, with every mass set to 25 u, melted the middle of the stack at 5000 K, held it at 3200 K for 4.5 ps, cooled it to 1400 K in 9 ps and then to 100 K, and relaxed it. r²SCAN at 500 eV (PAW, Γ point, dipole correction) then relaxed it for up to 12 steps, towards 0.12 eV/Å. Atoms tagged 0 stayed where the potentials put them, and those tagged 2 moved as one body. The undoped stacks' and crystalline oxides' values were calculated beforehand in the DFT code, with the same PAW files. A threshold shift is the vacuum step of a blank, which is the same stack with a layer of HfO₂, less this stack's. In trials with Tc alone, no chain of bonds joined the silica to the hafnia in 8 of 11 cells. The shift of such a cell is that of two separate faces with the oxide between them, and not of a bonded gate stack.", "check_against_measurements": "This method missed its check: for six elements, differences between mean shifts were 0.32 V off, where 0.25 was allowed and predicting no change gives 0.44. That supports a large change's direction, and not its size. The other quantities are unchecked. No measured shift was compared for Mo. No measured shift was compared for Tc.", "limits": "There is no silicon channel, gate metal or fixed charge, and the layer was put at the interface by hand. The potentials have no explicit long-range electrostatics. PET-MAD's energies favour large dipoles more than r²SCAN's do, so it probably exaggerates differences between layers. The slab's free faces can set its gap. The melt's height is fixed by an assumed volume for each oxide, which the added thickness mostly repeats.", "note": "This is one small glass. Its step scatters from glass to glass by 0.6 to 1.2 V, depending on the layer, so only the mean of many is a prediction. A state's shares are as the DFT code divides it among the atoms, and another division would give other shares.", "zero_of_the_shifts": "The blank only adds HfO₂ to HfO₂, which should shift nothing, yet its vacuum step lies 0.26 ± 0.05 V from that of the stack with no layer, for an unknown cause. So the zero of these shifts is unsure by about that much, and those from the blank were mostly more negative than the measured ones.", "r2SCAN": {"vacuum_step_hafnia_less_silica_eV": -1.786, "slab_gap_eV": 2.303, "highest_filled_state_shares": {"O": 0.95, "Si": 0.0, "Hf": 0.03, "Mo": 0.02, "Tc": 0.0}, "lowest_empty_state_shares": {"O": 0.44, "Si": 0.0, "Hf": 0.02, "Mo": 0.24, "Tc": 0.3}, "threshold_shift_V": 0.556, "largest_force_left_eV_per_angstrom": 0.119, "dopants": {"Mo": {"effective_coordination_number": 3.98, "oxygen_bond_angstrom": 1.793, "share_of_its_oxygens_on_Si": 0.08, "share_of_its_oxygens_on_Hf": 0.56}, "Tc": {"effective_coordination_number": 3.74, "oxygen_bond_angstrom": 1.707, "share_of_its_oxygens_on_Si": 0.0, "share_of_its_oxygens_on_Hf": 0.25}}, "Si_O_Si_bridges": 47, "oxygens_on_one_Si": 2, "O_O_bonds": 0}, "structure_from_the_learned_potentials": {"cell_angstrom": [10.5, 10.5, 31.0], "elements": "O Si O O Si Si O O O O O Si O Si O Si O O Si O O O O Si Si O Si O Si O Si O O O Si Si O O Si O O O Si O Si O Si Si Si O O O Si Si O O O Si O O O O O O O Si O O O O O O O O O Hf Hf O O O O O O O O Hf O O O O O O O Hf O O O O O O Hf Hf O O O O Hf O Hf Hf O O O Hf Hf O O O O Hf O O O Hf O Hf O O O Hf Hf Hf O Hf O Hf O Hf Hf Hf Hf O O Hf O Mo O Mo O O O O O O O O O O Tc Mo O O O O O O O O O Mo O O O Mo Tc Mo O", "tags": "100000110010011000101101101111001010101110010001001100001110001000001010212211122222122112221212211112211111122111121221112122222222221111221111111111111111111111111111111111111", "positions_angstrom": [[8.398, 9.478, 9.495], [5.124, 1.172, 6.1], [5.323, 3.706, 8.438], [8.865, 1.651, 5.803], [7.66, 2.62, 6.322], [10.136, 1.412, 6.773], [7.635, 1.544, 12.292], [3.706, 0.508, 10.244], [8.237, 4.099, 6.07], [4.528, 6.225, 8.444], [0.092, 8.744, 12.058], [8.641, 9.618, 7.93], [7.549, 8.554, 5.079], [3.496, 1.009, 11.782], [3.055, 2.555, 11.808], [0.167, 6.698, 8.464], [8.772, 8.165, 7.228], [3.753, 8.69, 8.905], [2.896, 9.996, 9.276], [9.89, 0.076, 7.652], [9.916, 4.324, 9.999], [4.009, 6.064, 14.086], [0.75, 8.021, 7.668], [9.75, 7.517, 11.409], [1.636, 9.205, 11.788], [2.434, 0.303, 7.964], [7.28, 8.756, 10.428], [8.171, 7.836, 11.401], [2.318, 3.542, 10.775], [3.319, 4.381, 9.847], [5.025, 7.752, 8.489], [9.002, 6.321, 5.26], [6.176, 1.83, 10.165], [10.246, 2.674, 7.802], [9.152, 1.987, 11.971], [6.013, 2.256, 8.635], [2.347, 0.043, 12.448], [3.163, 4.462, 7.041], [10.33, 2.84, 9.425], [1.378, 4.496, 11.689], [6.51, 9.901, 11.221], [3.552, 1.296, 5.72], [1.809, 5.321, 6.739], [2.518, 7.957, 12.367], [9.44, 5.14, 6.288], [1.423, 5.681, 8.292], [2.34, 0.419, 6.354], [10.265, 4.647, 11.584], [8.935, 7.883, 5.62], [7.305, 10.165, 7.206], [1.677, 9.434, 10.184], [9.424, 3.534, 12.408], [4.047, 4.688, 8.433], [1.264, 8.144, 6.119], [5.156, 1.198, 7.738], [0.493, 4.634, 6.018], [6.228, 7.896, 9.563], [6.329, 0.965, 11.536], [9.464, 1.813, 10.366], [9.471, 5.82, 7.766], [0.996, 1.225, 5.949], [10.416, 8.448, 5.215], [9.898, 6.094, 12.162], [2.024, 6.709, 5.872], [6.22, 2.295, 5.61], [6.49, 9.203, 6.158], [7.465, 2.416, 7.926], [5.609, 8.139, 7.013], [10.291, 7.21, 9.914], [2.268, 9.375, 5.832], [1.393, 2.622, 9.799], [5.518, 10.246, 5.423], [4.374, 4.958, 25.871], [0.307, 4.958, 22.276], [6.858, 10.207, 24.104], [8.333, 3.208, 25.491], [6.412, 8.489, 20.248], [5.422, 8.499, 22.199], [5.833, 3.178, 20.38], [1.608, 3.204, 24.105], [4.376, 8.456, 25.868], [6.856, 3.209, 24.108], [9.581, 3.216, 23.903], [4.376, 1.457, 25.868], [10.212, 1.135, 12.862], [5.744, 4.958, 24.398], [4.334, 10.21, 23.911], [3.016, 4.905, 22.015], [7.716, 9.89, 21.098], [1.609, 6.704, 24.107], [1.934, 1.452, 25.918], [9.628, 1.46, 25.857], [7.797, 7.023, 20.751], [0.495, 4.955, 24.39], [3.515, 6.275, 17.116], [7.188, 8.459, 25.919], [1.933, 4.952, 25.92], [8.293, 4.758, 21.738], [2.933, 1.49, 21.789], [5.414, 1.419, 22.292], [9.569, 3.18, 21.853], [0.498, 8.454, 24.388], [4.33, 6.71, 23.913], [2.725, 6.608, 20.152], [5.537, 4.959, 22.243], [7.721, 4.279, 16.372], [3.917, 10.181, 21.798], [5.356, 6.689, 20.378], [1.389, 8.213, 20.152], [0.499, 1.454, 24.387], [7.189, 1.457, 25.918], [0.286, 9.681, 14.814], [7.72, 8.917, 18.574], [9.597, 10.301, 21.72], [4.208, 3.196, 21.762], [1.934, 8.456, 25.919], [9.877, 10.314, 17.318], [6.858, 6.707, 24.109], [1.611, 10.205, 24.102], [9.467, 6.566, 21.768], [2.86, 3.194, 20.181], [6.094, 6.838, 15.893], [9.627, 4.96, 25.864], [6.666, 1.281, 20.616], [9.629, 8.456, 25.859], [8.334, 6.706, 25.492], [4.329, 3.213, 23.913], [9.581, 6.708, 23.903], [7.187, 4.957, 25.921], [3.079, 3.203, 25.497], [8.335, 10.206, 25.489], [5.746, 1.457, 24.397], [9.584, 10.208, 23.903], [3.081, 10.204, 25.494], [0.016, 8.434, 22.229], [1.408, 6.402, 17.078], [2.845, 8.449, 21.824], [1.656, 4.891, 20.454], [3.08, 6.704, 25.497], [5.747, 8.458, 24.396], [3.996, 6.734, 21.82], [10.229, 0.888, 20.004], [0.371, 3.248, 20.342], [6.679, 5.129, 20.517], [5.998, 5.415, 18.353], [10.41, 0.823, 14.719], [1.714, 1.762, 18.478], [1.555, 1.586, 20.203], [9.976, 3.09, 17.356], [3.488, 3.054, 16.784], [9.971, 9.085, 19.952], [3.916, 8.673, 14.873], [1.183, 1.838, 15.695], [6.714, 4.998, 13.542], [5.232, 10.283, 20.234], [4.981, 1.02, 12.44], [1.436, 7.979, 18.198], [8.234, 1.722, 21.772], [8.934, 4.426, 17.51], [3.011, 7.454, 14.125], [1.457, 4.546, 15.777], [9.813, 5.91, 17.184], [1.587, 4.652, 18.277], [8.271, 4.419, 19.125], [7.81, 1.133, 18.906], [8.844, 1.108, 15.278], [6.015, 7.615, 13.028], [0.199, 6.454, 20.236], [8.342, 7.026, 14.293], [8.968, 10.195, 18.722], [2.098, 10.269, 20.292], [1.588, 7.15, 15.218], [0.319, 1.438, 22.302], [1.823, 3.216, 16.849], [6.736, 6.568, 14.128], [5.193, 6.68, 17.452], [5.283, 8.182, 18.333]]}, "structure_after_r2SCAN": {"cell_angstrom": [10.5, 10.5, 31.0], "elements": "O Si O O Si Si O O O O O Si O Si O Si O O Si O O O O Si Si O Si O Si O Si O O O Si Si O O Si O O O Si O Si O Si Si Si O O O Si Si O O O Si O O O O O O O Si O O O O O O O O O Hf Hf O O O O O O O O Hf O O O O O O O Hf O O O O O O Hf Hf O O O O Hf O Hf Hf O O O Hf Hf O O O O Hf O O O Hf O Hf O O O Hf Hf Hf O Hf O Hf O Hf Hf Hf Hf O O Hf O Mo O Mo O O O O O O O O O O Tc Mo O O O O O O O O O Mo O O O Mo Tc Mo O", "tags": "100000110010011000101101101111001010101110010001001100001110001000001010212211122222122112221212211112211111122111121221112122222222221111221111111111111111111111111111111111111", "positions_angstrom": [[8.394, 9.47, 9.498], [5.124, 1.172, 6.1], [5.323, 3.706, 8.438], [8.865, 1.651, 5.803], [7.66, 2.62, 6.322], [10.136, 1.412, 6.773], [7.594, 1.585, 12.292], [3.675, 0.505, 10.245], [8.237, 4.099, 6.07], [4.528, 6.225, 8.444], [0.024, 8.758, 11.986], [8.641, 9.618, 7.93], [7.549, 8.554, 5.079], [3.46, 0.99, 11.783], [3.008, 2.534, 11.823], [0.167, 6.698, 8.464], [8.772, 8.165, 7.228], [3.753, 8.69, 8.905], [2.887, 9.985, 9.27], [9.89, 0.076, 7.652], [9.894, 4.312, 10.011], [3.845, 5.891, 13.975], [0.75, 8.021, 7.668], [9.703, 7.491, 11.394], [1.585, 9.175, 11.767], [2.434, 0.303, 7.964], [7.27, 8.759, 10.431], [8.124, 7.8, 11.402], [2.309, 3.535, 10.775], [3.318, 4.362, 9.845], [5.025, 7.752, 8.489], [9.002, 6.321, 5.26], [6.149, 1.821, 10.164], [10.246, 2.674, 7.802], [9.125, 1.968, 11.963], [6.013, 2.256, 8.635], [2.317, -0.003, 12.437], [3.163, 4.462, 7.041], [10.311, 2.834, 9.427], [1.38, 4.52, 11.673], [6.524, 9.906, 11.246], [3.552, 1.296, 5.72], [1.809, 5.321, 6.739], [2.376, 7.893, 12.407], [9.44, 5.14, 6.288], [1.423, 5.681, 8.292], [2.34, 0.419, 6.354], [10.263, 4.635, 11.589], [8.935, 7.883, 5.62], [7.305, 10.165, 7.206], [1.675, 9.394, 10.168], [9.471, 3.492, 12.424], [4.047, 4.688, 8.433], [1.264, 8.144, 6.119], [5.156, 1.198, 7.738], [0.493, 4.634, 6.018], [6.215, 7.909, 9.567], [6.303, 0.969, 11.54], [9.439, 1.801, 10.36], [9.471, 5.82, 7.766], [0.996, 1.225, 5.949], [10.416, 8.448, 5.215], [9.882, 6.083, 12.17], [2.024, 6.709, 5.872], [6.22, 2.295, 5.61], [6.49, 9.203, 6.158], [7.465, 2.416, 7.926], [5.609, 8.139, 7.013], [10.261, 7.183, 9.911], [2.268, 9.375, 5.832], [1.371, 2.62, 9.811], [5.518, 10.246, 5.423], [3.939, 4.26, 25.79], [-0.11, 4.262, 22.196], [6.424, 9.508, 24.023], [7.899, 2.509, 25.41], [6.009, 7.796, 20.158], [5.012, 7.807, 22.117], [5.441, 2.496, 20.283], [1.174, 2.505, 24.024], [3.942, 7.757, 25.787], [6.421, 2.51, 24.027], [9.146, 2.517, 23.822], [3.942, 0.758, 25.788], [10.12, 1.029, 12.85], [5.309, 4.26, 24.317], [3.899, 9.511, 23.83], [2.61, 4.22, 21.963], [7.314, 9.206, 21.003], [1.174, 6.005, 24.026], [1.499, 0.753, 25.838], [9.194, 0.761, 25.776], [7.385, 6.338, 20.689], [0.06, 4.256, 24.309], [3.165, 5.66, 16.997], [6.753, 7.76, 25.838], [1.498, 4.253, 25.839], [7.899, 4.049, 21.585], [2.507, 0.812, 21.684], [4.996, 0.728, 22.197], [9.172, 2.48, 21.77], [0.064, 7.755, 24.307], [3.895, 6.011, 23.832], [2.327, 5.923, 20.097], [5.135, 4.27, 22.146], [7.368, 3.682, 16.212], [3.511, 9.501, 21.71], [4.95, 5.998, 20.283], [1.004, 7.534, 20.07], [0.064, 0.755, 24.306], [6.754, 0.758, 25.837], [0.105, 9.268, 14.604], [7.33, 8.177, 18.503], [9.189, 9.611, 21.631], [3.812, 2.519, 21.671], [1.499, 7.757, 25.838], [9.435, 9.544, 17.206], [6.423, 6.008, 24.028], [1.176, 9.506, 24.021], [9.057, 5.876, 21.681], [2.474, 2.534, 20.099], [5.727, 6.278, 15.753], [9.192, 4.261, 25.783], [6.262, 0.594, 20.508], [9.194, 7.757, 25.778], [7.9, 6.007, 25.411], [3.894, 2.514, 23.832], [9.147, 6.01, 23.822], [6.752, 4.258, 25.84], [2.644, 2.504, 25.416], [7.9, 9.507, 25.408], [5.311, 0.758, 24.316], [9.15, 9.509, 23.822], [2.646, 9.505, 25.414], [-0.404, 7.74, 22.155], [1.072, 5.793, 16.944], [2.442, 7.773, 21.75], [1.256, 4.217, 20.41], [2.646, 6.005, 25.416], [5.312, 7.759, 24.316], [3.6, 6.049, 21.738], [9.852, 0.204, 19.896], [-0.01, 2.555, 20.261], [6.28, 4.446, 20.395], [5.649, 4.789, 18.226], [10.209, 0.412, 14.631], [1.379, 1.103, 18.389], [1.163, 0.9, 20.09], [9.645, 2.529, 17.189], [3.251, 2.531, 16.849], [9.583, 8.4, 19.872], [3.5, 8.367, 15.037], [0.988, 1.277, 15.701], [6.153, 4.693, 13.108], [4.832, 9.589, 20.151], [4.948, 1.004, 12.437], [1.091, 7.319, 18.117], [7.832, 1.034, 21.654], [8.576, 3.837, 17.352], [2.711, 7.192, 14.124], [1.257, 3.964, 15.687], [9.471, 5.317, 17.036], [1.221, 4.054, 18.213], [7.91, 3.811, 18.964], [7.405, 0.417, 18.805], [8.638, 0.611, 15.199], [5.685, 7.398, 12.822], [-0.198, 5.78, 20.167], [7.817, 6.497, 14.164], [8.557, 9.476, 18.628], [1.708, 9.584, 20.183], [1.29, 6.629, 15.103], [-0.106, 0.738, 22.225], [1.585, 2.678, 16.832], [6.194, 6.183, 13.871], [4.851, 6.055, 17.317], [4.899, 7.527, 18.245]]}, "run_times": ["melt and quench of 2 cells with the learned potential PET-MAD, 64 runs (177 atoms): 2,484 to 8,202 s each on 4 vCPUs (AMD EPYC, Intel Xeon).", "r²SCAN relaxation, 128 runs (177 atoms): 149 to 1,150 s each on 16 vCPUs (AMD EPYC, Intel Xeon).", "HSE06 single point, 4 runs (177 atoms): 838 to 1,922 s each on 16 vCPUs (AMD EPYC, Intel Xeon)."]}